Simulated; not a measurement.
{"formula": "Zr6AuSb2", "space_group": "P-62m", "property": "relaxed structure and formation energy", "method": {"name": "r²SCAN", "program": "our DFT code", "known_error": "On compounds other than oxides and halides in our tests, it missed measured formation enthalpies by 0.06 eV per atom and volumes by 1.6% on average. Its competing phases and elements may have used one too. Put on one zero, their energies agreed within 0.13 meV per atom in nine of ten, but about one magnetic run in fifty ended in another state."}, "notes": ["A learned potential took the relaxation's first steps, and DFT finished it. No distortion of lower symmetry was looked for, except any that an order of spins or orbitals brings, so the crystal may be unstable against one.", "The values with spin–orbit coupling rest on a further run, with no atom moved. All the others leave it out. In our tests on six compounds, our DFT code and VASP differed by 0.01 eV per atom on average in the coupling's effect on the formation energy.", "The hull is built from a list of measured and predicted phases of these elements, in the same method. Most of those were relaxed by a learned potential and then loosely by DFT, which in a few left the potential's cell as it was.", "In our tests the cohesive energies of 22 transition metals missed by 0.4 eV per atom on average, and a compound carries its elements' errors in proportion.", "The states at the Fermi level are averaged over about 0.1 eV.", "A label such as Zr1 counts that element's sites, in the structure's order.", "The formation energy is relative to ω-Zr (lower in r²SCAN than its usual form), fcc Au and rhombohedral Sb.", "Our list of phases has no other structure of this formula, so none was compared."], "structure": {"cell": {"a": 7.812, "c": 3.8}, "sites": [["Zr", "3f", 0.407, 0, 0], ["Zr", "3g", 0.7464, 0, 0.5], ["Au", "1a", 0, 0, 0], ["Sb", "2d", "1/3", "2/3", 0.5]], "relaxed_in": "r²SCAN", "before_relaxation": {"source": "a calculated one from the Alexandria database", "space_group": "P-62m", "cell": {"a": 7.848, "c": 3.791}, "sites": [["Zr", "3f", 0.4068, 0, 0], ["Zr", "3g", 0.744, 0, 0.5], ["Au", "1a", 0, 0, 0], ["Sb", "2d", "1/3", "2/3", 0.5]]}}, "values": {"formation_energy_eV_per_atom": -0.673, "energy_above_hull_meV_per_atom": 0, "cohesive_energy_eV_per_atom": 5.41, "band_gap_eV": 0.0, "states_at_fermi_level_per_eV_per_atom": 0.61, "unenhanced_sommerfeld_coefficient_mJ_per_K2_per_mol_of_atoms": 1.44, "density_g_per_cm3": 8.17, "volume_Å3_per_atom": 22.31, "magnetic_order": "none", "formation_energy_with_spin_orbit_eV_per_atom": -0.69, "band_gap_with_spin_orbit_eV": 0.0, "states_at_fermi_level_with_spin_orbit_per_eV_per_atom": 0.61, "dimensions_of_bonding": 3, "is_polar": false, "nearest_neighbours_Å": {"Zr–Au": 2.74, "Zr–Sb": 2.97}, "neighbours": {"Zr1": "4 Sb at 3.04 Å, 1 Au at 3.18 Å and 8 Zr (2 at 3.26, 4 at 3.37 and 2 at 3.80 Å)", "Zr2": "2 Au at 2.74 Å, 2 Sb at 2.97 Å and 10 Zr at 3.26 to 3.80 Å", "Au": "9 Zr (6 at 2.74 and 3 at 3.18 Å)", "Sb": "9 Zr (3 at 2.97 and 6 at 3.04 Å)"}, "shortest_distances_of_other_pairs_Å": {"Au–Au": 3.8, "Sb–Sb": 3.8}, "lowest_mixture_of_other_formulas": [{"formula": "Zr5AuSb2", "space_group": "I4/mcm", "share_of_atoms": 0.444, "formation_energy_eV_per_atom": -0.711, "structure_is_by_analogy": true}, {"formula": "Zr2Sb", "space_group": "I4/mmm", "share_of_atoms": 0.333, "formation_energy_eV_per_atom": -0.745, "structure_is_from": "the Materials Project"}, {"formula": "Zr3Au", "space_group": "Pm-3n", "share_of_atoms": 0.222, "formation_energy_eV_per_atom": -0.375, "structure_is_from": "the Materials Project"}], "energy_above_that_mixture_meV_per_atom": -25}, "notes_on_the_results": {"notes": ["The relaxed crystal is itself among the listed phases, one from Alexandria.", "No lower state came from starting with parallel or opposed spins."]}, "run_times": {"relaxation_and_ground_state": ["The learned potential PET-MAD, first guess at the structure, which DFT may not use (9 atoms): 11 s on 4 vCPUs (AMD EPYC).", "Our DFT code, r²SCAN single point, 11 runs (9 atoms): from 10 s (250 k-points, light settings) to 34 s (225 k-points, spin-polarised, light settings) on 4 vCPUs (AMD EPYC), summing to 4.0 min.", "Our DFT code, r²SCAN single point, 2 runs (18 atoms, spin-polarised, light settings): 30 s (5×5×5 k-mesh) and 73 s (162 k-points) on 16 vCPUs (AMD EPYC).", "Our DFT code, r²SCAN relaxation (9 atoms, 250 k-points, 5 steps): 44 s on 4 vCPUs (AMD EPYC).", "Our DFT code, r²SCAN single point with band energies (9 atoms, 275 k-points, bands at 128 k-points): 13 s on 16 vCPUs (AMD EPYC).", "Our DFT code, r²SCAN single point with density of states (9 atoms, 128 k-points, 1,024-point k-mesh for the density of states): 29 s on 4 vCPUs (AMD EPYC).", "Our DFT code, r²SCAN+SOC single point with density of states (9 atoms, 128 k-points, 1,024-point k-mesh for the density of states): 29 s on 16 vCPUs (AMD EPYC).", "Together these used 60 vCPU-minutes."]}}